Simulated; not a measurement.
{"formula": "MnFe2", "space_group": "C2/m", "property": "plasma frequency and Fermi velocity", "method": {"name": "r²SCAN", "program": "The DFT code and BoltzTraP2 26.3.1", "known_error": "In our tests on 28 metals, its plasma frequencies missed the measured ones by 13% in the median and were mostly too high, most of all in the magnets Fe and FeSn, at 1.7 and 2.6 times the measured."}, "notes": ["BoltzTraP2 interpolated the bands from 9362 irreducible k-points. The sums over the Fermi surface are at 300 K, without spin–orbit coupling. The plasma frequency is Drude's, unscreened. All electrons are taken to have one mean free path λ, which isn't calculated. Correlations that make electrons heavier are left out.", "These are the figures of the magnetic order that is given, and can change much with that order.", "The remaining notes are on the crystal's structure and ground state.", "r²SCAN puts the magnetic metals Cr, Fe and Co too low in energy beside many of their compounds, so one that has been made can seem unstable, most of all where that element is among its competing phases.", "r²SCAN can give a metal moments that are too large, or that the real one lacks, and can choose the wrong order.", "r²SCAN's large moments on Mn made several metals' volumes over 5% too large in our tests."], "caution": "The crystal's structure or ground state is in some doubt; see the notes after the results.", "values": {"plasma_frequency_eV": 2.52, "rms_fermi_velocity_1e5_m_per_s": 2.14, "resistivity_times_mean_free_path_1e-16_ohm_m2": 19.1, "lowest_plasma_frequency_eV": 1.6, "highest_plasma_frequency_eV": 3.03, "resistivity_times_mean_free_path_along_best_axis_1e-16_ohm_m2": 13.4, "resistivity_times_mean_free_path_along_worst_axis_1e-16_ohm_m2": 38.8}, "structure": {"cell": {"a": 8.894, "b": 3.026, "c": 5.768, "beta": 107.86}, "sites": [["Mn", "4i", 0.1624, 0, 0.0779], ["Fe", "4i", 0.1657, 0, 0.5779], ["Fe", "4i", 0.498, 0, 0.2653]], "relaxed_in": "r²SCAN", "starting_structure": "a calculated one from the Alexandria database"}, "ground_state": {"method": "r²SCAN", "program": "dft", "energy_above_hull_meV_per_atom": 72, "magnetic_order": "antiferromagnetic"}, "notes_on_the_results": {"notes": ["The plasma frequency is 3.03 eV along b, 2.71 at 6° from a and 1.60 at 6° from the normal to the ab plane, with a root mean square of 2.52. On their own k-mesh, these sums have 0.65 states per eV and atom at the Fermi level.", "The resistivity times λ is 13.4 × 10⁻¹⁶ Ω m² along b, 17.7 at 6° from a and 38.8 at 6° from the normal to the ab plane, with a harmonic mean of 19.1.", "The remaining notes are on the crystal's structure and ground state.", "The crystal's relaxation moved far from the starting structure."]}, "run_times": {"this_property": ["r²SCAN single point with band energies, 37 runs (12 atoms, 735 k-points, spin-polarised): from 35 s (bands at 148 k-points) to 68 s (bands at 446 k-points) on 16 vCPUs (AMD EPYC), summing to 32 min.", "BoltzTraP2, band interpolation and Boltzmann transport, 4 runs (12 atoms, 16 bands): from 5 s (148 irreducible k-points) to 44 s (2,998 irreducible k-points) on 4 vCPUs (Intel Xeon), summing to 63 s.", "BoltzTraP2, band interpolation and Boltzmann transport (12 atoms, 16 bands, 9,362 irreducible k-points): 4.1 min on 32 vCPUs (Intel Xeon).", "Together these used 11 vCPU-hours."]}}